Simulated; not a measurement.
{"formula": "YbAuIn", "space_group": "P-62m", "property": "dilute substitutional solute", "of": {"solute": "Si"}, "method": {"name": "r²SCAN supercell, relaxed in a fixed cell and corrected for its strain", "program": "dft", "known_error": "In pure non-magnetic metals, plain r²SCAN missed 22 measured heats of solution by 0.13 eV on average and up to 0.5, 32 changes of volume by 0.6 Å³ and up to 3.8, with transition metals' the worst, and 18 bindings with a vacancy by 0.07 eV and up to 0.2, and all three heats at saturation were 0.3 to 0.7 eV too high; no compound was checked."}, "notes": ["One atom of Si took the place of one of Au or In or Yb in a supercell of 54 atoms that repeats every 11.1 Å, and the atoms were relaxed in the fixed cell. Each of four unlike sites was calculated.", "An element's sites are numbered in the order in which the structure lists them.", "The values leave out spin–orbit coupling.", "The remaining notes are on the crystal's structure and ground state.", "r²SCAN binds trivalent Yb too weakly, by about 0.6 eV for each Yb atom beyond its usual error, and divalent YbCl₂ by 0.4, in our tests against measurement. It also puts Yb's filled 4f levels too high, which narrows the gap of a compound of divalent Yb or closes it."], "caution": "The crystal's structure or ground state is in some doubt; see the notes after the results.", "structure": {"cell": {"a": 7.733, "c": 3.998}, "sites": [["Yb", "3f", 0.4061, 0, 0], ["Au", "1a", 0, 0, 0], ["Au", "2d", "1/3", "2/3", 0.5], ["In", "3g", 0.7397, 0, 0.5]], "relaxed_in": "r²SCAN", "starting_structure": "a measured one from the Crystallography Open Database"}, "values": {"replaces": "Au", "site": ["Au", "2d", "1/3", "2/3", 0.5], "heat_of_solution_from_its_element_eV": -0.46, "chemical_potential_of_the_replaced_atom_for_that_heat_from_its_element_eV": -1.16, "heat_of_solution_at_saturation_eV": 0.17, "change_of_volume_Å3_per_solute_atom": -3.3}, "ground_state": {"method": "r²SCAN", "program": "dft", "energy_above_hull_meV_per_atom": 0, "magnetic_order": "none"}, "notes_on_the_results": {"notes": ["Its heat of solution on Au2 is −0.46 eV, counted from Si (space group Fd-3m), so dissolving it gives off heat. That is for the growth of the host that favours the solute most, with a chemical potential, counted from the element at 0 K, of −1.16 eV for Au, in equilibrium with solid YbIn from the Materials Project. The heat would be −0.15 eV on Au1, 0.08 eV on In and 1.37 eV on Yb, in the growth that favours each. So those differences needn't be site preferences. The Si prefers the site of Au2 to that of In by 0.55 eV where the host is grown poorest in Au, the site of Au2 to that of In by 0.53 eV where it is poorest in In, and the site of Au2 to that of In by 0.13 eV where it is poorest in Yb. At saturation the heat on Au2 is 0.17 eV, with chemical potentials, counted from the elements at 0 K, of −0.33 eV for Si and −0.87 eV for Au, in equilibrium with solid Yb₂AuSi₃ from OQMD and solid YbIn₂ from the Materials Project. That heat depends on how stable solid Yb₂AuSi₃ really is, for which only a predicted structure was used. The higher the heat at saturation, the less dissolves.", "With the Si on Au2, relaxing moves the nearest atoms: 3 In by 0.05 Å inwards; 6 Yb by 0.01 Å outwards. The Si stays on the site, and as nearest neighbours has 3 In at 2.86 Å and 6 Yb at 3.09 Å. By the cell's stress and the host's bulk modulus, each atom of Si would shrink the crystal by 3.3 Å³, or 14% of a mean atom's volume. This state has no moments, and no run started with one on the solute.", "On Au1 the Si would change the volume by −2.1 Å³, and has 6 In at 2.82 Å and 3 Yb at 3.10 Å. On In it would change the volume by −10.7 Å³, and has 4 Au at 2.61 to 2.76 Å and 2 Yb at 3.15 Å. On Yb it would change the volume by −5.6 Å³, ends 0.68 Å off the site, and has 3 Au at 2.66 to 2.77 Å and 3 In at 2.98 to 3.16 Å.", "No site between the atoms was calculated. Each cell was relaxed again after the Si had been pushed 0.3 Å off its place, so that no symmetry could hold it. That gained no more than 0.02 eV. A lower form may still have been missed. Zero-point motion and the entropy of vibrations are left out.", "The remaining notes are on the crystal's structure and ground state.", "Learned potentials relaxed some other structures of this formula and put them higher, and DFT didn't calculate them, so one may still be lower.", "Spin–orbit coupling takes the ground state's density of states at the Fermi level from 0.95 to 1.69 per eV per atom. So large a change may come from a sharp peak, and is then unreliable."]}, "run_times": {"this_property": ["Choice of a supercell: 2 s on 16 vCPUs (Intel Xeon).", "r²SCAN single point, 11 runs: from 49 s (9 atoms, 1,050 k-points) to 8.6 min (54 atoms, 175 k-points) on 16 vCPUs, summing to 29 min.", "r²SCAN relaxation in a fixed cell, 12 runs (54 atoms, 3×3×3 k-mesh): from 43 s (4 steps) to 6.2 min (5 steps) on 16 vCPUs, summing to 25 min.", "Together these used 14 vCPU-hours.", "Its runs, timed or not, include those on the perfect crystal, but not any shared ones behind its elements' energies and its competing phases."]}}